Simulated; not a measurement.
{"formula": "Cu2ZnGeS4", "space_group": "I-4", "property": "relaxed structure and ground state", "method": {"name": "PBEsol", "program": "dft", "in_general": "The crystal is relaxed with density functional theory in a plane-wave PAW code, using PBEsol, a GGA functional, with spin. DFT starts from a learned potential's guess (PET-MAD or PET-OMat) where that lies near the starting structure, and from the starting structure too where the guess goes far. A few collinear magnetic orders are tried wherever a moment survives, and the relaxation keeps the starting symmetry unless such an order lowers it. All this is at 0 K, for perfectly ordered crystals, without zero-point energy, spin–orbit coupling, a Hubbard U or long-range dispersion forces."}, "structure": {"cell": {"a": 5.267, "c": 10.481}, "sites": [["Cu", "2a", 0, 0, 0], ["Cu", "2c", 0, 0.5, 0.25], ["Zn", "2b", 0, 0, 0.5], ["Ge", "2d", 0, 0.5, 0.75], ["S", "8g", 0.2443, 0.246, 0.8736]], "relaxed_in": "PBEsol", "starting_structure": "a calculated one from the Materials Cloud three-dimensional crystals database, as copied in the data set Massive Atomic Diversity", "before_relaxation": {"space_group": "I-4", "cell": {"a": 5.267, "c": 10.484}, "sites": [["Cu", "2a", 0, 0, 0], ["Cu", "2c", 0, 0.5, 0.25], ["Zn", "2b", 0, 0, 0.5], ["Ge", "2d", 0, 0.5, 0.75], ["S", "8g", 0.2442, 0.2461, 0.8736]]}}, "values": {"volume_Å3_per_atom": 18.17, "density_g_per_cm3": 4.49, "formation_energy_eV_per_atom": -0.487, "band_gap_eV": 0.61, "least_direct_gap_eV": 0.61, "magnetic_order": "none"}, "notes_on_the_results": {"notes": ["Relaxed Cu₂ZnGeS₄: space group I-4, 8 atoms in the primitive cell, 18.17 Å³ per atom, 4.49 g/cm³", "Neighbours: Cu1 has 4 S at 2.26 Å [CuS₄ tetrahedron]. Cu2 has 4 S at 2.27 Å [CuS₄ tetrahedron]. Zn has 4 S at 2.31 Å [ZnS₄ tetrahedron]. Ge has 4 S at 2.26 Å [GeS₄ tetrahedron]. S has 2 Cu at 2.26 and 2.27 Å, 1 Ge at 2.26 Å and 1 Zn at 2.31 Å. The shortest Cu–Cu distance is 3.72 Å, Cu–Zn 3.72 Å, Cu–Ge 3.72 Å and Zn–Ge 3.72 Å.", "Formation energy: −0.487 eV per atom, from fcc Cu (space group Fm-3m), hcp Zn (space group P6_3/mmc), Ge (space group Fd-3m) and orthorhombic S₈ (space group Fddd).", "Magnetism: no moments survive from a start with parallel spins.", "Band gap (PBEsol): 0.61 eV, direct, at Γ."]}, "run_times": {"this_calculation": ["PBEsol single point, 3 runs (8 atoms): from 6 s (245 k-points) to 12 s (256 k-points) on 4 vCPUs (AMD EPYC), summing to 28 s.", "PBEsol relaxation (8 atoms, 128 k-points, 5 steps): 26 s on 4 vCPUs (Intel Xeon).", "PBEsol single point with band energies, 2 runs (8 atoms, 144 k-points): 5 s (bands at 3 k-points) and 13 s (bands at 126 k-points) on 4 vCPUs (AMD EPYC).", "Together these used 4.8 vCPU-minutes."]}}